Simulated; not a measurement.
{"title": "H₂(g) + Cl* → H* + HCl(g), at a surface Si atom on Cl-covered Si(111)", "sort": "exchange with a surface group", "process": "epitaxy on Si from the vapour, or its doping, pretreatment or contamination", "equation": "H₂(g) + Cl* → H* + HCl(g)", "surface": "Cl-covered Si(111): unreconstructed. Each dangling bond bears Cl. The site is a surface Si atom. In the equation, * marks a group on the surface.", "molecules": ["hydrogen"], "series": [{"series": "exchange with a surface group, as the face changes (reaction: H₂(g) + Cl* → H* + HCl(g); crystal: Si; cover of the other sites: Cl)", "what_changes": "the face", "here": "(111), at a surface Si atom"}, {"series": "exchange with a surface group, as the reaction changes (crystal: Si; face: (111); cover of the other sites: Cl; at a surface Si atom)", "what_changes": "the reaction", "here": "H₂(g) + Cl* → H* + HCl(g)"}, {"series": "exchange with a surface group, as the crystal changes (reaction: H₂(g) + Cl* → H* + HCl(g); face: (111); cover of the other sites: Cl)", "what_changes": "the crystal", "here": "Si, at a surface Si atom"}], "method": {"slab": "The slab has 8 atomic layers, and was built at the bulk's r²SCAN+rVV10 lattice constants. Its lowest two layers are held, as is the underside's ending of H. The top's reconstruction and cover were chosen, and weren't tested against others. For this record DFT relaxed all but the 27 held atoms of the slab's 90 (Si₇₂H₉Cl₉), in a periodic cell of 11.53 by 11.53 Å at 120° (1.15 nm²) that is 27.5 Å high.", "dft": "Plane-wave PAW DFT in our DFT code, with a cutoff of 510 eV (around which the plane waves fade out), a 2×2 mesh of k-points shifted from Γ by 0.5 and 0.5 of a step, Gaussian smearing of 0.02 eV and a dipole correction. Each gas is one molecule in a box, at the same cutoff. Structures were converged on r²SCAN+rVV10's own forces, to 0.03 eV/Å unless a doubt says otherwise, by our optimiser, in which a learned potential only chooses the next point. Each energy is then a single point with a search for lower electronic states, magnetic ones included. The values in HSE06-D3(BJ), rev-vdW-DF2 and RPBE are such single points on r²SCAN+rVV10's structures, and not those methods' own minima or saddles. RPBE has no dispersion term, so can put a state that dispersion binds, as it does a large adsorbed molecule, far too high.", "search": "Paths were searched with the potential PET-MAD (PET-MAD-S 1.6, learned from r²SCAN without spin), with D3(BJ) added. From 1 choice of reacting atoms it relaxed 98 poses with the bonds half made, tried to climb from 4 of them to saddles, and drove the bonds from 10 other starts, and found 14 paths, repeats included. One of the lowest paths was then tried in DFT. Each saddle has a negative curvature in DFT, and was followed down on both sides. A lower path, or another reaction altogether, may exist. Any barrier between the gas and the path's start wasn't searched for in DFT.", "clusters": "A value “on a cluster” is the slab's in HSE06-D3(BJ), plus the named method's less HSE06-D3(BJ)'s on H11ClSi4, which is cut from each structure around the reacting atoms, with H on its 9 cut bonds. A gas is its own cluster. Those runs are our DFT code's, all-electron and scalar-relativistic, with the functionals in x2c-TZVPPall with added diffuse functions, and with no counterpoise correction. CCSD(T) is on restricted Hartree–Fock orbitals, with a frozen core and frozen natural orbitals, in x2c-TZVPPall, and MP2 adds the step to x2c-QZVPPall with diffuse functions, without extrapolating. Whatever the cluster leaves out, such as most of a molecule's binding by dispersion, stays the hybrid's. As a test of the cut, the change from r²SCAN+rVV10 to HSE06-D3(BJ) in the barrier differs by 0.02 eV between cluster and slab, or 1% of that value.", "zero_point_terms": "They are harmonic, from the vibrations of 7 atoms at and around the reacting bonds, with all the others held. Each is for r²SCAN+rVV10's own states, and needn't suit a method whose value is between others.", "warnings": "The optimiser's points go through the program's interface for dynamics, which can warn of a trajectory's energy whenever the search jumps to an unrelated structure. A real change of electronic state at a given structure shows against its single point, and is then listed as a doubt."}, "known_errors": ["This sort of step hasn't been checked against measurements. Where 17 of our saddles' energies from the gas were set against experiments, mostly for small molecules on silicon and metals, r²SCAN+rVV10 was off by 0.38 eV on average (70% of their mean size), and too low in 16. On the same structures the error was 0.30 eV (55%) in rev-vdW-DF2, 0.28 eV (51%) in RPBE.", "In 94 random steps of this kind, a second search with two to four times the tries found a path more than 0.1 eV lower, or one with no barrier, in 6, where barriers averaged 1.0 eV. Six slower ones hadn't ended, and neither search can find a mechanism that wasn't among its routes.", "On our structures, mostly of non-metals, VASP's single points repeated 133 of r²SCAN+rVV10's barriers to 0.008 eV on average (1% of their mean size), and 159 reaction energies to 0.012 eV (1%). A finer k-mesh moved such values by under 0.01 eV on average (under 1%), and by 0.17 eV at most.", "Energies are electronic ones, extrapolated to no smearing, with no zero-point, thermal or entropy terms and no spin–orbit coupling. They hold for this slab and coverage, and the slab's size wasn't varied for this case."], "doubts": ["Some of these results are doubtful; see the notes after them."], "reacting_bonds": {"site_and_mechanism": "the two bonds swap partners", "bonds_to_form": ["H91–Si5", "H92–Cl89"], "bonds_to_break": ["H91–H92", "Si5–Cl89"]}, "outcome": "One saddle was found on the path.", "values": [{"quantity": "barrier", "definition": "The energy of the saddle less that of the adsorbed complex. The path itself starts 0.70 eV above the latter, and no barrier between those two was calculated.", "eV": {"r²SCAN+rVV10": 2.25, "CCSD(T) on a cluster": 2.55, "HSE06-D3(BJ)": 2.28, "rev-vdW-DF2": 2.19, "RPBE": 2.41, "ωB97M-V on a cluster": 2.48}, "agreement": "The slab's 3 methods with dispersion span 0.09 eV, or 4% of r²SCAN+rVV10's value.", "zero_point_term_to_add_eV": {"r²SCAN+rVV10": 0.04}}, {"quantity": "saddle's energy from the gas", "definition": "The energy of the saddle less that of the reactants apart. It's negative where the saddle lies below the gas's level.", "eV": {"r²SCAN+rVV10": 2.22, "CCSD(T) on a cluster": 2.51, "HSE06-D3(BJ)": 2.24, "rev-vdW-DF2": 2.16, "RPBE": 2.41, "ωB97M-V on a cluster": 2.45}, "agreement": "The slab's 3 methods with dispersion agree on the sign, and span 0.08 eV, or 4% of r²SCAN+rVV10's value. RPBE, without dispersion, has the same sign as r²SCAN+rVV10.", "zero_point_term_to_add_eV": {"r²SCAN+rVV10": 0.07}}, {"quantity": "reverse barrier", "definition": "The energy of the saddle less that of the path's end.", "eV": {"r²SCAN+rVV10": 1.64, "CCSD(T) on a cluster": 1.99, "HSE06-D3(BJ)": 1.72, "rev-vdW-DF2": 1.58, "RPBE": 1.97, "ωB97M-V on a cluster": 1.9}, "agreement": "The slab's 3 methods with dispersion span 0.14 eV, or 9% of r²SCAN+rVV10's value.", "zero_point_term_to_add_eV": {"r²SCAN+rVV10": -0.03}}, {"quantity": "adsorption energy", "definition": "The energy of the adsorbed complex less that of the reactants apart. It's negative where the gas binds, before it reacts. Only places near the reacting sites were searched.", "eV": {"r²SCAN+rVV10": -0.03, "CCSD(T) on a cluster": -0.04, "HSE06-D3(BJ)": -0.04, "rev-vdW-DF2": -0.04, "RPBE": 0.0, "ωB97M-V on a cluster": -0.04}, "agreement": "The slab's 3 methods with dispersion agree on the sign, and span 0.01 eV.", "zero_point_term_to_add_eV": {"r²SCAN+rVV10": 0.03}}, {"quantity": "reaction energy", "definition": "The energy of the products apart less that of the reactants apart. It's negative where the step releases energy. The surface after was relaxed from this path's end, and may not be in its lowest form.", "eV": {"r²SCAN+rVV10": 0.75, "CCSD(T) on a cluster": 0.7, "HSE06-D3(BJ)": 0.71, "rev-vdW-DF2": 0.74, "RPBE": 0.39, "ωB97M-V on a cluster": 0.73}, "agreement": "The slab's 3 methods with dispersion agree on the sign, and span 0.04 eV, or 5% of r²SCAN+rVV10's value. RPBE, without dispersion, has the same sign as r²SCAN+rVV10.", "zero_point_term_to_add_eV": {"r²SCAN+rVV10": 0.08}}, {"quantity": "reaction energy before anything leaves", "definition": "The energy of the path's end less that of the reactants apart.", "eV": {"r²SCAN+rVV10": 0.58, "CCSD(T) on a cluster": 0.53, "HSE06-D3(BJ)": 0.52, "rev-vdW-DF2": 0.57, "RPBE": 0.44, "ωB97M-V on a cluster": 0.55}, "agreement": "The slab's 3 methods with dispersion agree on the sign, and span 0.06 eV, or 10% of r²SCAN+rVV10's value. RPBE, without dispersion, has the same sign as r²SCAN+rVV10.", "zero_point_term_to_add_eV": {"r²SCAN+rVV10": 0.1}}, {"quantity": "desorption energy of what leaves", "definition": "The energy of the products apart less that of the path's end. It includes the surface's relaxation afterwards, and no barrier to it was searched for.", "eV": {"r²SCAN+rVV10": 0.17, "CCSD(T) on a cluster": 0.18, "HSE06-D3(BJ)": 0.19, "rev-vdW-DF2": 0.16, "RPBE": -0.05, "ωB97M-V on a cluster": 0.17}, "agreement": "The slab's 3 methods with dispersion agree on the sign, and span 0.03 eV, or 18% of r²SCAN+rVV10's value. RPBE, without dispersion, has the opposite sign to r²SCAN+rVV10.", "zero_point_term_to_add_eV": {"r²SCAN+rVV10": -0.02}}], "rate_constants": {"about": "log₁₀ of rates in s⁻¹ over one saddle at one site, by harmonic transition-state theory. Each takes its method's energies, and r²SCAN+rVV10's quantum vibrations of the atoms that the zero-point terms cover, with those under 50 cm⁻¹ raised to that. The spread is that of the methods with dispersion. It isn't the whole error, since tunnelling, other paths, anharmonic motion and the other atoms' entropy are left out. None is given where a barrier is too low for the theory, or from a molecule that the method binds by under 3kT. They haven't been checked against measurements, and aren't rates of growth or etching.", "tables": [{"of": "From the gas over the saddle. It's for a free site and an ideal gas at 1 Torr, and holds while adsorbed molecules mostly desorb again. None is given where they would mostly fill the site.", "rates": [{"celsius": 400, "log10_per_second": {"r²SCAN+rVV10": -12.8, "CCSD(T) on a cluster": -15.0, "HSE06-D3(BJ)": -12.9, "rev-vdW-DF2": -12.3, "RPBE": -14.2, "ωB97M-V on a cluster": -14.5}, "spread_in_decades": 2.7}, {"celsius": 600, "log10_per_second": {"r²SCAN+rVV10": -8.9, "CCSD(T) on a cluster": -10.6, "HSE06-D3(BJ)": -9.0, "rev-vdW-DF2": -8.5, "RPBE": -10.0, "ωB97M-V on a cluster": -10.2}, "spread_in_decades": 2.1}, {"celsius": 800, "log10_per_second": {"r²SCAN+rVV10": -6.5, "CCSD(T) on a cluster": -7.9, "HSE06-D3(BJ)": -6.6, "rev-vdW-DF2": -6.2, "RPBE": -7.4, "ωB97M-V on a cluster": -7.5}, "spread_in_decades": 1.7}, {"celsius": 1000, "log10_per_second": {"r²SCAN+rVV10": -4.8, "CCSD(T) on a cluster": -6.0, "HSE06-D3(BJ)": -4.9, "rev-vdW-DF2": -4.5, "RPBE": -5.5, "ωB97M-V on a cluster": -5.7}, "spread_in_decades": 1.5}]}, {"of": "Backwards from the path's end over the saddle. The molecule can desorb instead, so this doesn't rank gases by how readily they react.", "rates": [{"celsius": 400, "log10_per_second": {"r²SCAN+rVV10": null, "CCSD(T) on a cluster": null, "HSE06-D3(BJ)": -1.7, "rev-vdW-DF2": null, "RPBE": null, "ωB97M-V on a cluster": null}}]}]}, "states": {"about": "All of these are r²SCAN+rVV10's, unless a key names another method. An atom's number is its place in the cell, and a bonded neighbour is any atom within about 1.3 times the sum of the covalent radii, which at a saddle can be a mere contact. Energies count from the surface before the step, with any arriving gas far away. An imaginary wavenumber is from DFT's curvature along a direction that the optimiser's model gave, so its size is a lower limit. Stiff vibrations are the harmonic ones above 1300 cm⁻¹, of the atoms around the reacting bonds alone. Bader's charges are left out where their basins were doubtful, and on a slab with covalent bonds between like atoms, where their signs can mislead. Löwdin's are on another scale, and are too positive by the electrons that their orbitals miss, as their mean shows. A slab's gap and edges are those of the whole thin slab at its k-points, surface states and underside included, so they aren't the material's own. Those points omit Γ, so they can overstate even the slab's gap, and serve only to compare states. Where a molecule has no bound empty level, its LUMO is a state of its box. The dipole is the whole cell's, and is positive where its positive end is on top.", "in_order": [{"state": "the surface before the step", "is": "a minimum", "lengths_Å": {"Si5–Cl89": 2.06}, "bonded_neighbours_Å": {"Si5": "Cl89 2.06, Si14 2.35, Si18 2.35, Si17 2.35", "Cl89": "Si5 2.06"}, "loewdin_charges_e": {"Si5": 0.4, "Cl89": -0.2, "mean of all atoms": 0.04}, "gap_eV": {"r²SCAN+rVV10": 1.18, "HSE06-D3(BJ)": 1.61}, "band_edges_from_the_vacuum_eV": {"r²SCAN+rVV10": {"highest_filled": -6.02, "lowest_empty": -4.83}, "HSE06-D3(BJ)": {"highest_filled": -6.34, "lowest_empty": -4.73}}, "dipole_e_Å": -0.7}, {"state": "the arriving gas", "is": "a molecule of H₂", "lengths_Å": {"H91–H92": 0.74}, "stiff_vibrations_per_cm": [4431], "bonded_neighbours_Å": {"H91": "H92 0.74", "H92": "H91 0.74"}, "loewdin_charges_e": {"H91": 0.04, "H92": 0.04, "mean of all atoms": 0.04}, "homo_lumo_gap_eV": {"r²SCAN+rVV10": 10.91, "HSE06-D3(BJ)": 11.48}}, {"state": "the adsorbed complex", "is": "a minimum off the path, the lowest that was found with the gas whole, which may lie at another site", "energy_eV": -0.03, "lengths_Å": {"H91–H92": 0.74, "H91–Cl84": 3.49, "H92–Cl90": 3.5}, "stiff_vibrations_per_cm": [4418], "bonded_neighbours_Å": {"Cl84": "Si4 2.06", "Cl90": "Si1 2.06", "H91": "H92 0.74", "H92": "H91 0.74"}, "loewdin_charges_e": {"Cl84": -0.2, "Cl90": -0.2, "H91": 0.04, "H92": 0.04, "mean of all atoms": 0.04}, "gap_eV": {"r²SCAN+rVV10": 1.18, "HSE06-D3(BJ)": 1.61}, "dipole_e_Å": -0.7}, {"state": "the path's start", "is": "a minimum", "energy_eV": 0.67, "lengths_Å": {"H91–Si5": 2.71, "H92–Cl89": 2.47, "H91–H92": 0.74, "Si5–Cl89": 2.07}}, {"state": "the saddle", "is": "a saddle", "energy_eV": 2.22, "lengths_Å": {"H91–Si5": 1.66, "H92–Cl89": 1.57, "H91–H92": 0.98, "Si5–Cl89": 2.59}, "angles_deg": {"H92–H91–Si5": 89, "Cl89–Si5–H91": 68, "H91–H92–Cl89": 156, "Si5–Cl89–H92": 47}, "imaginary_wavenumber_per_cm": 864, "stiff_vibrations_per_cm": [1506, 1876], "bonded_neighbours_Å": {"Si5": "H91 1.66, Si14 2.35, Si17 2.35, Si18 2.39, Cl89 2.59", "Cl89": "H92 1.57, Si5 2.59", "H91": "H92 0.98, Si5 1.66", "H92": "H91 0.98, Cl89 1.57"}, "loewdin_charges_e": {"Si5": 0.38, "Cl89": -0.29, "H91": -0.06, "H92": 0.22, "mean of all atoms": 0.04}, "gap_eV": {"r²SCAN+rVV10": 1.18, "HSE06-D3(BJ)": 1.6}, "dipole_e_Å": -0.73}, {"state": "the path's end", "is": "a minimum", "energy_eV": 0.58, "lengths_Å": {"H91–Si5": 1.49, "H92–Cl89": 1.28, "H91–H92": 2.75, "Si5–Cl89": 4.4}, "stiff_vibrations_per_cm": [2184, 2909], "bonded_neighbours_Å": {"Si5": "H91 1.49, Si14 2.35, Si17 2.35, Si18 2.35", "Cl89": "H92 1.28", "H91": "Si5 1.49", "H92": "Cl89 1.28"}, "loewdin_charges_e": {"Si5": 0.16, "Cl89": -0.19, "H91": -0.01, "H92": 0.26, "mean of all atoms": 0.04}, "gap_eV": {"r²SCAN+rVV10": 1.2, "HSE06-D3(BJ)": 1.63}, "dipole_e_Å": -0.81}, {"state": "the surface after the step", "is": "a minimum", "lengths_Å": {"H91–Si5": 1.49}, "stiff_vibrations_per_cm": [2186], "bonded_neighbours_Å": {"Si5": "H91 1.49, Si18 2.35, Si14 2.35, Si17 2.35", "H91": "Si5 1.49"}, "loewdin_charges_e": {"Si5": 0.17, "H91": -0.01, "mean of all atoms": 0.04}, "gap_eV": {"r²SCAN+rVV10": 1.2, "HSE06-D3(BJ)": 1.63}, "band_edges_from_the_vacuum_eV": {"r²SCAN+rVV10": {"highest_filled": -5.97, "lowest_empty": -4.77}, "HSE06-D3(BJ)": {"highest_filled": -6.29, "lowest_empty": -4.66}}, "dipole_e_Å": -0.66}, {"state": "the leaving gas", "is": "a molecule of HCl", "lengths_Å": {"H92–Cl89": 1.28}, "stiff_vibrations_per_cm": [2970], "bonded_neighbours_Å": {"Cl89": "H92 1.28", "H92": "Cl89 1.28"}, "loewdin_charges_e": {"Cl89": -0.19, "H92": 0.28, "mean of all atoms": 0.05}, "homo_lumo_gap_eV": {"r²SCAN+rVV10": 7.77, "HSE06-D3(BJ)": 8.29}}]}, "structures": {"about": "Positions in Å of the reacting groups and the atoms that hold them, with the vacuum along +z. The slab is periodic in its plane, so two bonded atoms may be printed a cell apart. The minima and saddles are r²SCAN+rVV10's.", "the path's start": "Si5 1.97 5.57 17.69; Si14 1.92 3.33 16.96; Si17 0.00 6.65 16.96; Si18 3.86 6.66 16.85; Cl89 2.28 5.75 19.73; H91 -0.12 4.37 18.92; H92 0.15 4.51 19.60", "the saddle": "Si5 1.82 5.49 17.72; Si14 1.92 3.30 16.87; Si17 -0.02 6.66 16.87; Si18 3.80 6.63 17.01; Cl89 2.66 5.96 20.13; H91 0.79 4.89 18.87; H92 1.39 5.23 19.56", "the path's end": "Si5 1.92 5.54 17.70; Si14 1.92 3.34 16.90; Si17 0.01 6.65 16.89; Si18 3.83 6.65 16.90; Cl89 2.72 5.98 22.00; H91 1.91 5.54 19.19; H92 3.50 6.58 21.17"}, "notes_on_the_results": {"doubts": ["The path's start lies 0.70 eV above the adsorbed complex. No path up to it was converged, so a higher saddle may lie there. Or a much easier way may start from that complex."]}, "run_times": ["relaxations with the learned potential PET-MAD and D3(BJ) (90 atoms): 23 s on 8 vCPUs (AMD EPYC).", "search for the step's paths with the learned potential PET-MAD and D3(BJ) (92 atoms): 655 s on 16 vCPUs (AMD EPYC).", "r²SCAN+rVV10 relaxation in our DFT code, with the learned potential PET-MAD choosing the steps, 3 runs (90 to 92 atoms): 43 to 134 s each on 16 vCPUs (AMD EPYC).", "r²SCAN+rVV10 single point in our DFT code, with a search for lower electronic states, 6 runs (90 to 92 atoms): 74 to 104 s each on 16 vCPUs (AMD EPYC).", "r²SCAN+rVV10 relaxation of a molecule in our DFT code, with the learned potential PET-MAD choosing the steps, 2 runs (2 atoms): 15 to 21 s each on 8 vCPUs (AMD EPYC).", "r²SCAN+rVV10 single point of a molecule in our DFT code, with a search for lower electronic states, 2 runs (2 atoms): 16 to 18 s each on 8 vCPUs (AMD EPYC).", "r²SCAN+rVV10 search for saddles and their ends in our DFT code, with the learned potential PET-MAD choosing the steps (92 atoms): 446 s on 16 vCPUs (AMD EPYC).", "rev-vdW-DF2 single point of a molecule in our DFT code, with a search for lower electronic states, 2 runs (2 atoms): 9 to 14 s each on 8 vCPUs (AMD EPYC).", "RPBE single point of a molecule in our DFT code, with a search for lower electronic states, 2 runs (2 atoms): 6 to 7 s each on 8 vCPUs (AMD EPYC).", "HSE06-D3(BJ) single point of a molecule in our DFT code, with a search for lower electronic states, 2 runs (2 atoms): 9 to 13 s each on 8 vCPUs (AMD EPYC).", "rev-vdW-DF2 single point in our DFT code, with a search for lower electronic states (90 atoms): 52 s on 16 vCPUs (AMD EPYC).", "RPBE single point in our DFT code, with a search for lower electronic states (90 atoms): 54 s on 16 vCPUs (AMD EPYC).", "HSE06-D3(BJ) single point in our DFT code, with a search for lower electronic states (90 atoms): 16 s on one H200.", "rev-vdW-DF2 single points on 4 structures in our DFT code, with a search for lower electronic states (92 atoms): 240 s on 16 vCPUs (AMD EPYC).", "RPBE single points on 4 structures in our DFT code, with a search for lower electronic states (92 atoms): 163 s on 16 vCPUs (AMD EPYC).", "HSE06-D3(BJ) single points on 4 structures in our DFT code, with a search for lower electronic states (92 atoms): 53 s on one H200.", "r²SCAN+rVV10 force constants by finite differences in our DFT code, 5 runs (90 to 92 atoms): 297 to 785 s each on 16 vCPUs (AMD EPYC, Intel Xeon).", "r²SCAN+rVV10 force constants by finite differences in our DFT code, 2 runs (2 atoms): 22 to 27 s each on 8 vCPUs (AMD EPYC).", "single points of a molecule or a capped cluster in HSE06-D3(BJ), ωB97M-V, r²SCAN+rVV10, in a triple-zeta basis, in our DFT code, 7 runs (2 to 16 atoms): 5 to 28 s each on 8 vCPUs (AMD EPYC, Intel Xeon).", "CCSD(T) of a molecule or a capped cluster in a triple-zeta basis, with MP2 in a quadruple-zeta one, in our DFT code, 7 runs (2 to 16 atoms): 5 to 190 s each on 8 vCPUs (AMD EPYC, Intel Xeon)."]}